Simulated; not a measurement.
{"formula": "Sr3Cr2ZrO9", "space_group": "C2", "property": "magnetic ordering temperature, exchange couplings and magnons", "method": {"name": "r²SCAN+U (U = 1 eV on Cr) fit to collinear orders' energies, with a classical Monte Carlo", "program": "The DFT code and UppASD 6.0.2", "known_error": "On oxides and fluorides with a U it was mostly too low, and came within a quarter of the measured ordering temperature for 7 of 9 in our first test but only 1 of 11 in a second, where it gave 0.1 to 2 times the measured one, and it was far too high for a ferromagnetic iodide."}, "notes": ["The couplings are from the energies of collinear orders, with the relaxed crystal held. 18 runs were made, in cells of up to 60 atoms. The k-meshes have 30 to 64 points.", "The magnons are from linear spin-wave theory without anisotropy.", "The Curie–Weiss temperature is much rougher than an ordering temperature, and can have the wrong sign where couplings compete.", "A coupling's neighbours are the number of such pairs that an atom of its first site has, on average.", "With the same couplings, quantum spins S would have mean-field and Curie–Weiss temperatures (S + 1)/S times as large as these classical ones.", "With a U the couplings and magnons may still be too strong. Classical spins order too low, which can hide that in the temperature.", "The remaining notes are on the crystal's structure and ground state.", "r²SCAN+U can choose the wrong magnetic order, or give one to a crystal that really has none.", "With a U, an order of the d orbitals can distort a crystal far more than it really does."], "structure": {"cell": {"a": 9.55, "b": 5.575, "c": 6.814, "beta": 90.83}, "sites": [["Sr", "2a", 0, 0, 0], ["Sr", "4c", 0.1679, 0.4989, 0.6769], ["Cr", "4c", 0.165, 0.4966, 0.1582], ["Zr", "2b", 0, 0.9994, 0.5], ["O", "2a", 0, 0.5065, 0], ["O", "4c", 0.0832, 0.2541, 0.32], ["O", "4c", 0.0843, 0.7364, 0.3225], ["O", "4c", 0.1781, 0.0008, 0.6751], ["O", "4c", 0.2484, 0.262, 0.0014]], "relaxed_in": "r²SCAN+U (U = 1 eV on Cr)", "starting_structure": "a calculated one from the Alexandria database"}, "values": {"neel_temperature_K": 90, "mean_field_temperature_K": 168, "curie_weiss_temperature_K": 2.6, "model_keeps_the_order": true, "magnon_bandwidth_meV": 74, "fastest_magnon_speed_km_per_s": 14, "slowest_magnon_speed_km_per_s": 5.4, "mean_spins_with_what_they_induce_μB": {"Cr": 2.0}, "chief_couplings": [{"pair": "Cr–Cr", "distance_Å": 3.79, "neighbours": 1, "spins": "parallel", "J_meV": 22.4}, {"pair": "Cr–Cr", "distance_Å": 3.89, "neighbours": 2, "spins": "opposed", "J_meV": -2.7}, {"pair": "Cr–Cr", "distance_Å": 5.53, "neighbours": 2, "spins": "opposed", "J_meV": -6.6}, {"pair": "Cr–Cr", "distance_Å": 5.53, "neighbours": 2, "spins": "opposed", "J_meV": 0.5}, {"pair": "Cr–Cr", "distance_Å": 5.57, "neighbours": 2, "spins": "parallel", "J_meV": -1.8}, {"pair": "Cr–Cr", "distance_Å": 5.65, "neighbours": 1, "spins": "opposed", "J_meV": -3.0}, {"pair": "Cr–Cr", "distance_Å": 5.65, "neighbours": 2, "spins": "parallel", "J_meV": 2.1}, {"pair": "Cr–Cr", "distance_Å": 6.78, "neighbours": 1, "spins": "parallel", "J_meV": -0.8}, {"pair": "Cr–Cr", "distance_Å": 6.81, "neighbours": 2, "spins": "opposed", "J_meV": -0.37}]}, "ground_state": {"method": "r²SCAN+U", "program": "dft", "energy_above_hull_meV_per_atom": 32, "magnetic_order": "antiferromagnetic"}, "notes_on_the_results": {"notes": ["They are fitted to E = −Σ J e·e over pairs of unit vectors, so a positive J favours parallel spins. There are 10 couplings, out to 6.8 Å, which take in those of longer bonds. Of the couplings, 1 is too small to tell from none, and taken as none. The fit misses the energies by 0.49 meV per spin, where those energies span 39 meV per spin. With only 7 of the couplings it misses by 0.83, so the others may be standing in for something else, and the results are rough.", "All of one atom's couplings add up to: Cr +43.5 meV. In such a sum each counts as positive where it favours this order. In the model, parallel spins lie 21 meV per spin above this order, with the structure held.", "In the model this order is stable against every small turn, so no spiral, canting or other order lies lower.", "The remaining notes are on the crystal's structure and ground state.", "The crystal's relaxation began in space group P-3m1 with 15 atoms in the primitive cell, and didn't keep that symmetry.", "In our tests on oxides of tetravalent or pentavalent Cr, so narrow a gap in r²SCAN with a U was typically a quarter of HSE06's. So it may be several times too narrow, though the only one that we could set against measurement was too wide."]}, "run_times": {"this_property": ["r²SCAN+U single point, 18 runs (spin-polarised): from 52 s (30 atoms, 64 k-points) to 2.9 min (60 atoms, 36 k-points) on 16 vCPUs (AMD EPYC), summing to 32 min.", "UppASD, classical Heisenberg Monte Carlo temperature scan with the model's ground state and spin waves (4 spins and 30 couplings per cell, supercells of some thousands of spins): 19 s on 16 vCPUs (AMD EPYC).", "Together these used 8.7 vCPU-hours."]}}